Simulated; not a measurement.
{"formula": "La2Si2O7", "space_group": "P-1", "property": "point defect", "of": {"defect": "interstitial O"}, "method": {"name": "HSE06 supercell at one k-point, with the atoms relaxed from where r²SCAN left them after a search in PBEsol, and corrected for its size, with r²SCAN's changes of energy in a larger supercell of 176 atoms", "program": "VASP 6.6.1, with our DFT code for the band gap and the permittivities, and pydefect 0.10.1 for the correction", "known_error": "This sort of defect wasn't checked systematically, but donors' levels deeper than 0.1 eV were 0.3 eV from measured ones on average, and anion vacancies' 0.5 eV; those tests had no larger supercell and no relaxation in the hybrid."}, "notes": ["Charges from +2 to −2 were calculated, in a supercell of 88 atoms whose images lie 9.6 Å apart. There, at one mean-value k-point, away from Γ, VASP relaxed 103 defect structures with PBEsol, and then, with r²SCAN, the best at each charge that the defect held. A relaxation stops, often at its first step in the second functional, once it is predicted to gain under 4 meV more in the first or 8 meV in the second, and that gain is counted. One that runs out of steps may have up to 50 meV left. The size correction (after Kumagai and Oba) uses a static permittivity of 12.8 to 15.3 by axis.", "Each charge's spin was chosen at a k-point that splits degenerate levels, and in PBEsol unless another came close there, so a higher one may be the true one. Only its likeliest places were calculated, so a lower one may have been missed. Only the nearest neighbours are listed, so longer bonds may be left out.", "The remaining notes are on the crystal's structure and ground state.", "The gap in r²SCAN is typically 20 to 30% too narrow, by our tests."], "caution": "Some of these results are doubtful; see the notes after them.", "values": {"host_band_gap_eV": 6.88, "stable_charges": [2, 1, 0, -2], "transition_levels": [{"charges": "+2/+1", "above_valence_band_eV": 0.61, "below_conduction_band_eV": 6.27}, {"charges": "+1/0", "above_valence_band_eV": 1.27, "below_conduction_band_eV": 5.61}, {"charges": "0/-2", "above_valence_band_eV": 2.56, "below_conduction_band_eV": 4.32}]}, "structure": {"cell": {"a": 6.82, "b": 6.875, "c": 12.517, "alpha": 82.84, "beta": 88.3, "gamma": 88.88}, "sites": [["La", "2i", 0.0809, 0.3337, 0.1558], ["La", "2i", 0.2377, 0.7152, 0.3517], ["La", "2i", 0.3226, 0.2631, 0.8615], ["La", "2i", 0.3692, 0.8671, 0.6394], ["Si", "2i", 0.1625, 0.8141, 0.0885], ["Si", "2i", 0.1634, 0.1942, 0.4118], ["Si", "2i", 0.2268, 0.3956, 0.6068], ["Si", "2i", 0.4302, 0.7844, 0.8962], ["O", "2i", 0.0037, 0.3266, 0.9517], ["O", "2i", 0.0182, 0.8663, 0.6546], ["O", "2i", 0.0608, 0.9817, 0.1499], ["O", "2i", 0.0766, 0.4155, 0.7086], ["O", "2i", 0.0926, 0.2832, 0.5242], ["O", "2i", 0.2937, 0.6384, 0.8385], ["O", "2i", 0.2974, 0.3521, 0.3363], ["O", "2i", 0.2995, 0.9035, 0.9827], ["O", "2i", 0.3035, 0.5971, 0.5423], ["O", "2i", 0.3085, 0.67, 0.1655], ["O", "2i", 0.3072, 0.0053, 0.447], ["O", "2i", 0.3804, 0.3151, 0.045], ["O", "2i", 0.4026, 0.2505, 0.6531], ["O", "2i", 0.4886, 0.9621, 0.8039]], "relaxed_in": "r²SCAN", "starting_structure": "a measured one from the Crystallography Open Database"}, "ground_state": {"method": "r²SCAN", "program": "our DFT code", "energy_above_hull_meV_per_atom": 0, "magnetic_order": "none"}, "notes_on_the_results": {"notes": ["VASP then relaxed the perfect cell and five of the defect's structures in HSE06, on the same lattice. The perfect cell's atoms moved by up to 0.05 Å, which gained 0.05 eV, and the defect's structures were given the same moves beforehand. The valence-band top is the perfect cell's highest level, moved by r²SCAN's step from its k-point to the true top. The gap of 6.88 eV is HSE06's by our DFT code on r²SCAN's structure, plus the 0.04 eV by which relaxing widened it at the cell's k-point.", "With r²SCAN, VASP also relaxed the states that are stable or nearly so in a larger supercell, of 176 atoms whose images lie 13.8 Å apart, and corrected them likewise. That changed their energies by −0.15 eV at +2, −0.02 eV at +1, 0.00 eV at 0, −0.03 eV at −1 and −0.02 eV at −2. HSE06 wasn't run in that cell, and its energies at those charges are given the same changes. A still larger cell might move a level by up to as much again, either way.", "As the Fermi level rises through the gap, the defect's charge goes from +2 to +1, then 0, then −2. (+2/+1) lies 0.61 eV above the valence-band top and 6.27 eV below the conduction-band bottom. (+1/0) lies 1.27 eV above the valence-band top and 5.61 eV below the conduction-band bottom. (0/−2) lies 2.56 eV above the valence-band top and 4.32 eV below the conduction-band bottom. It takes more than one electron at once (negative U), and there the charge −1 lies 0.50 eV higher.", "Counting from the valence-band top, the study from r²SCAN's energies, in HSE06's gap of 6.84 eV on r²SCAN's structure, has (+2/+1) at 0.50 eV; (+1/0) at 1.23 eV; (0/−2) at 2.49 eV.", "At a charge of −2, it has 1 Si at 1.76 Å and 3 La at 2.36 to 2.48 Å, and one O atom has moved 1.0 Å away from it. At a charge of 0, it has 1 O at 1.45 Å. At a charge of +1, with one unpaired electron and 90% of the atoms' spin on two O, it has 1 O at 1.32 Å. At a charge of +2, it has 2 O at 1.42 Å.", "The defect's own relaxation in HSE06 gained 0.15 eV at +2, 0.06 eV at +1, 0.03 eV at 0, 0.02 eV at −1 and 0.02 eV at −2.", "The following capture's numbers are only for information, and aren't settled, since one of its two states isn't counted as stable. At a charge of 0 the defect can capture an electron from the conduction-band bottom, which frees 3.82 eV. The atoms then rearrange, by 17.7 amu^½ Å in mass-weighted distance, and give 4.19 eV to phonons, which is more than that, so it gives off no light. Of that relaxation, 0.27 eV is the correction for the cell's size, mostly for the ions' polarisation beyond it. The motion and its forces are only those within the cell. An atom moves by 1.5 Å or more, so that distance is too long if a like site lies nearer. By the forces that set off that motion, the phonons' mean energy is 31 meV, and so the Huang–Rhys factor is 133. The two states' parabolas cross 0.01 eV up, which is the classical barrier to capture without light. Any error in HSE06's gap passes into these energies. This capture is at the level (0/−1), 3.05 eV above the valence-band top and 3.82 eV below the conduction-band bottom. That isn't among the levels above, since the state at a charge of −1 misses being stable by 0.50 eV where it comes nearest. In that state, with one unpaired electron and 91% of the atoms' spin on two O, it has 1 Si at 1.80 Å, 1 O at 2.04 Å and 2 La at 2.39 Å, and one O atom has moved 0.7 Å away from it.", "Much of the conduction-band bottom lies on La, whose 4f levels r²SCAN misplaces, so the defect's levels are less sure than usual.", "In the study in r²SCAN, the last hole at a charge of +2 is bound hardly more deeply, if at all, than one that traps itself in the perfect crystal, which gains 1.06 eV with its self-interaction avoided. So it may belong or pass to the host, and that charge may not be stable. HSE06 often makes so wide a gap too narrow, by a few tenths of an eV or, in the widest, by over 2 eV, so levels may lie further from one edge or both than is given, and one just inside the true gap may be missed."]}, "run_times": {"this_property": ["Our DFT code, r²SCAN single point (44 atoms, 16 k-points): 25 s on 4 vCPUs (Intel Xeon 6975P-C).", "Our DFT code, HSE06 single point with band energies (44 atoms, 12 k-points, bands at 8 k-points): 15 min on 16 vCPUs (AMD EPYC).", "Our DFT code, r²SCAN single point with band energies (44 atoms, 36 k-points, bands at 4 k-points): 16 s on 16 vCPUs (AMD EPYC).", "Our DFT code, r²SCAN DFPT Γ-point phonons, permittivity and Born charges with their ground state (44 atoms, 16 k-points, further k-points of its own for the field's response): 1.8 min on 16 vCPUs (AMD EPYC).", "pydefect, finite-size charge corrections, 85 runs: 2 to 4 s each on 4 vCPUs, summing to 3.2 min.", "Its runs, timed or not, include those on the perfect crystal, and the semilocal search for the defect's structures."]}}